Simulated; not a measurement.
{"formula": "BaZnTe2O7", "space_group": "Ama2", "property": "Seebeck coefficient against doping and temperature", "of": {"carriers": "holes"}, "method": {"name": "Boltzmann equation at a constant relaxation time, on HSE06's bands with spin–orbit coupling, as our own script fitted them to its levels and r²SCAN's", "program": "The DFT code and BoltzTraP2 26.3.1"}, "notes": ["BoltzTraP2 interpolated the bands from 115 k-points that symmetry leaves distinct, and misses further points near the edges by about 1 meV.", "Each mass is that of one parabolic band with as many holes and the same conductivity or Seebeck coefficient.", "While one sign of carrier conducts, the coefficient depends on how the relaxation time changes with energy, and not on its length. The second set of values has scattering in proportion to the density of states, which in doped crystals missed measurements by more, nearly always falling short, and sometimes had the wrong sign.", "The highest power factor is sought among the dopings of 10¹⁷ to 10²¹ per cm³ that give the coefficient the carriers' own sign, and leave the Fermi level within 0.5 eV of the gap.", "Doping only moves the Fermi level in the static crystal's bands, which is crude at 10²¹ per cm³. Phonon drag and polarons are left out, and whether the crystal can be so doped or so heated isn't calculated.", "The remaining notes are on the crystal's structure and ground state.", "The gap of an oxide of Zn, Cd, In or tetravalent Sn in r²SCAN is often half the real one."], "caution": "Some of these results are doubtful; see the notes after them.", "structure": {"cell": {"a": 5.56, "b": 15.405, "c": 7.323}, "sites": [["Ba", "4b", 0.25, 0.2105, 0], ["Zn", "4b", 0.25, 0.1152, 0.4838], ["Te", "4b", 0.25, 0.4223, 0.7385], ["Te", "4b", 0.25, 0.4266, 0.2547], ["O", "4a", 0, 0, 0.1287], ["O", "4b", 0.25, 0.3654, 0.4985], ["O", "4b", 0.25, 0.4841, 0.9669], ["O", "8c", 0.006, 0.1443, 0.6894], ["O", "8c", 0.0061, 0.3442, 0.8092]], "relaxed_in": "r²SCAN", "starting_structure": "a measured one from the Crystallography Open Database"}, "values": {"net_doping_per_cm3": [1e+18, 1e+19, 1e+20, 1e+21], "seebeck_coefficient_microvolt_per_K": {"300 K": [632, 434, 240, 81], "600 K": [712, 513, 316, 128], "900 K": [751, 553, 355, 161]}, "seebeck_coefficient_with_scattering_by_density_of_states_microvolt_per_K": {"300 K": [586, 388, 193, 48], "600 K": [665, 467, 270, 92], "900 K": [710, 512, 314, 124]}, "seebeck_coefficient_by_axis_microvolt_per_K": {"a": {"300 K": [636, 438, 244, 83], "600 K": [714, 516, 319, 129], "900 K": [750, 552, 354, 158]}, "b": {"300 K": [660, 462, 270, 92], "600 K": [728, 530, 332, 132], "900 K": [764, 565, 367, 170]}, "c": {"300 K": [608, 410, 216, 63], "600 K": [694, 496, 300, 124], "900 K": [756, 557, 361, 180]}}, "conductivity_over_relaxation_time_1e18_per_ohm_m_s": {"300 K": [0.019, 0.19, 1.8, 15], "600 K": [0.015, 0.15, 1.5, 13], "900 K": [0.012, 0.12, 1.2, 10]}, "conductivity_over_relaxation_time_by_axis_1e18_per_ohm_m_s": {"a": {"300 K": [0.046, 0.46, 4.5, 39], "600 K": [0.038, 0.38, 3.7, 33], "900 K": [0.03, 0.3, 3.0, 26]}, "b": {"300 K": [0.00097, 0.0097, 0.099, 1.1], "600 K": [0.00096, 0.0096, 0.096, 0.9], "900 K": [0.00082, 0.0082, 0.081, 0.73]}, "c": {"300 K": [0.0093, 0.093, 0.87, 5.6], "600 K": [0.0063, 0.062, 0.6, 4.6], "900 K": [0.0048, 0.048, 0.47, 4.0]}}, "fermi_level_below_the_valence_band_top_eV": {"300 K": [-0.13, -0.07, -0.01, 0.1], "600 K": [-0.32, -0.2, -0.08, 0.08], "900 K": [-0.53, -0.35, -0.17, 0.04]}, "conductivity_mass_in_electron_masses": {"300 K": [1.5, 1.5, 1.5, 1.9], "600 K": [1.9, 1.9, 1.9, 2.2], "900 K": [2.3, 2.3, 2.4, 2.7]}, "seebeck_mass_in_electron_masses": {"300 K": [2.9, 2.9, 2.9, 2.8], "600 K": [2.7, 2.7, 2.7, 2.5], "900 K": [2.5, 2.5, 2.4, 2.3]}, "highest_power_factor_over_relaxation_time_1e10_W_per_m_K2_s": {"300 K": 13, "600 K": 23, "900 K": 27}, "doping_at_that_power_factor_per_cm3": {"300 K": 4e+20, "600 K": 5e+20, "900 K": 7e+20}, "seebeck_coefficient_at_that_power_factor_microvolt_per_K": {"300 K": 143, "600 K": 177, "900 K": 186}, "gap_of_these_bands_eV": 3.57}, "ground_state": {"method": "r²SCAN", "program": "dft", "energy_above_hull_meV_per_atom": 0, "magnetic_order": "none"}, "notes_on_the_results": {"notes": ["The bands are r²SCAN's, corrected by a fit to HSE06's own levels at 38 k-points. Near the edges the fit misses a point that is left out of it by about 8 meV, on average.", "The bands have a gap of 3.57 eV, against a gap of 2.45 eV in r²SCAN with spin–orbit coupling.", "Within 0.3 eV of their top, the valence bands have maxima at the zone-boundary point k = (0, 0.5, 0.5) (one valley) and at the zone-boundary point k = (0, 0.5, 0.5) (one valley, 0.07 eV lower). Here k is in the reciprocal axes of the conventional cell. Valleys with a barrier of under 15 meV between them count as one.", "The values without an axis are for grains of all orientations side by side. It can conduct under 5% as well along b as it does at best, so the coefficient there is of little use."], "on_the_method": {"known_error": "In our only tests with gaps over 1 eV in r²SCAN, on three oxides and TiCoSb, whose gaps reach 2.2 eV, it fell short of all 14 measured coefficients, typically by a third."}}, "run_times": {"this_property": ["r²SCAN+SOC single point with band energies, 6 runs (22 atoms, 36 k-points): from 26 s (bands at 8 k-points) to 57 s (bands at 43 k-points) on 16 vCPUs (AMD EPYC), summing to 4.2 min.", "Gaussian-process model of a hybrid's correction to the bands, 3 runs: 1 to 2 s each on 4 vCPUs, summing to 4 s.", "HSE06+SOC single point with band energies, 5 runs (22 atoms, 3×3×3 k-mesh, bands at 6 k-points, light settings): 3.2 to 3.5 min each on 32 vCPUs (AMD EPYC), summing to 17 min.", "BoltzTraP2, band interpolation and Boltzmann transport (22 atoms, 28 bands, 115 irreducible k-points): 6 s on 4 vCPUs (AMD EPYC).", "BoltzTraP2, band interpolation and search for valleys (22 atoms, 28 bands, 115 irreducible k-points): 3 s on 4 vCPUs (AMD EPYC).", "Together these used 10 vCPU-hours."]}}